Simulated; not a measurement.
{"fragment": "CH3C(C)CH2", "formula": "C4H5", "face": "W(110)", "about": "Part of a network of reactions for the thermal atomic layer deposition of W on itself. The slab was cut from the crystal at rev-vdW-DF2's lattice (a = 3.172 Å), and is 6.7 Å thick, with its lowest 50% of atoms held. In rev-vdW-DF2's tests of this slab with Cl, CO and an adatom, a finer k-mesh than the energies' moved an energy of adsorption by up to 0.04 eV (2.1%), a wider cell (where the site was the same) by 0.010 eV (0.5%), and more held layers by 0.02 eV (0.8%), where the percentages are of those energies' mean size.", "method": "Plane-wave PAW DFT. rev-vdW-DF2 made the structures and vibrations, from starts that learned potentials proposed, and r²SCAN+rVV10, optB88-vdW and RPBE are single points on those structures. optB88-vdW is close kin to rev-vdW-DF2, so their agreement shows little, and RPBE has no dispersion, so it binds large fragments too weakly. A star marks what is adsorbed. Each fragment is alone in its cell on a clean face, where a film that grows is crowded and rough. Energies are electronic, with no zero-point energy unless they say so. The slab is W64, with its lowest 32 atoms held, in a cell of 1.14 nm² by 25 Å, with a dipole correction. Its k-mesh is 3×3 for structures and 3×3 for energies, which are extrapolated from a Gaussian smearing of 0.2 eV. Each energy had a search for lower electronic states. rev-vdW-DF2's also tested for a magnet, and the other methods have spin only where it found one. Free molecules and solids were relaxed in rev-vdW-DF2 too, in cells and meshes of their own, and each method has one cutoff for them and the slab. Atoms count as bonded within 1.22 times the sum of their covalent radii plus 0.1 Å, and hollows of different stacking aren't told apart. Wavenumbers are with the slab held still, so by the reduced mass the stretch of a bond to one of its atoms is too low, by up to about half where that atom is much the lighter.", "search": "The learned potential PET-MAD relaxed 112 starts, which were made by docking it at random sites. It then tried 64 changes to the lowest. Another learned potential relaxed 144 more starts. DFT relaxed 3 of the proposed structures.", "known_errors": ["Against 9 binding energies of H, O and small molecules on Ru, Rh and Ir, derived from measurements, the mean absolute error was 0.33 eV (29% of the mean size) in rev-vdW-DF2, 0.49 (43%) in r²SCAN+rVV10, 0.33 (29%) in optB88-vdW and 0.29 (25%) in RPBE. In rev-vdW-DF2, all of them were too strong. RPBE's error is mostly that of NH₃ and two alkanes, which it binds too weakly or not at all. In rev-vdW-DF2, 7 differences between them of over 0.2 eV (0.61 on average) were 25% off, and 100% had the right sign. So rev-vdW-DF2 missed our pass mark (0.2 eV and 25%, with differences under 50% off and 85% right in sign). Trends between faces are barely tested. No measured case had a halogen, a precursor or a large ligand, or was on Mo or a compound.", "A random 75 early fragments were searched again, about three times as hard and from another seed. In rev-vdW-DF2 that found a state over 0.1 eV lower (3% of a mean formation energy) in 6 of them, by at most 0.8 eV. The larger ones among them had had about 50 to 65 starts on PET-MAD, where later ones have 112."], "formation_energy_eV": {"reaction": "4 CH4(g) → CH3C(C)CH2* + 5.5 H2(g)", "rev-vdW-DF2": 2.08, "r²SCAN+rVV10": 2.27, "optB88-vdW": 2.19, "RPBE": 3.46, "range": "1.38 eV, 55% of their mean size (0.19 eV without RPBE)", "signs": "agree"}, "in_rev-vdW-DF2": {"bonded": "C to 3 W; C to 1 W; C to 2 W; H to 1 W", "bonds_to_the_slab_Å": {"C1–W(s)": [2.09, 2.12, 2.22], "C2–W(s)": [2.28], "C3–W(s)": [2.34, 2.43], "H4–W(s)": [2.03]}, "own_bonds_Å": {"C1–C2": 1.43, "C2–C3": 1.46, "C3–H4": 1.16, "C3–H5": 1.1, "C2–C6": 1.5, "C6–H7": 1.1, "C6–H8": 1.1, "C6–H9": 1.1}, "bader_charge_e": -1.27, "bader_charges_e": {"C1": -0.89, "C2": -0.1, "C3": -0.37, "H4": -0.03, "H5": 0.03, "C6": 0.03, "H7": 0.02, "H8": 0.02, "H9": 0.01}, "work_function_eV": {"clean": 5.02, "with_it": 4.57}, "d_band_centre_of_the_bonded_atoms_when_clean_eV": 0.0, "largest_move_of_a_slab_atom_Å": 0.11, "wavenumbers_cm-1": "121 148 182 211 263 357 390 465 506 557 716 859 954 990 1023 1093 1197 1301 1347 1380 1421 1424 2357 2918 2981 2988 3017", "poses_and_their_eV_above_it_on_the_structures_mesh": [["C to 3 W; C to 1 W; C to 2 W; H to 1 W", 0.0], ["C to 3 W; C to 1 W; C to 2 W", 0.03], ["C to 3 W (×2); C to 1 W; H to 1 W", 0.18]], "structure_Å": "C1 0.00 0.00 1.37; C2 0.05 1.14 2.24; C3 -0.97 2.14 1.95; H4 -2.03 1.69 2.03; H5 -0.94 3.07 2.55; C6 1.05 1.32 3.34; H7 1.96 0.74 3.14; H8 0.62 0.97 4.29; H9 1.32 2.38 3.47; W(s) -1.44 -0.83 0.05; W(s) 1.35 -0.91 0.06; W(s) 0.37 1.76 0.07; W(s) -2.42 1.82 0.04"}, "run_times": ["a search for a fragment's poses with the learned potential PET-MAD (73 atoms): 256 s on 16 vCPUs (Intel Xeon).", "relaxations with a learned potential, and not DFT (73 atoms): 15 s on one shared H100.", "rev-vdW-DF2 relaxation of a slab, 4 runs (64 to 73 atoms): 78 to 566 s each on 16 vCPUs (AMD EPYC, Intel Xeon).", "rev-vdW-DF2 single point on a slab, with a search for lower electronic states, 3 runs (64 to 73 atoms): 122 to 322 s each on 16 vCPUs (AMD EPYC, Intel Xeon).", "r²SCAN+rVV10 single point on a slab, with a search for lower electronic states, 2 runs (64 to 73 atoms): 151 to 259 s each on 16 vCPUs (AMD EPYC, Intel Xeon).", "optB88-vdW single point on a slab, with a search for lower electronic states, 2 runs (64 to 73 atoms): 45 to 127 s each on 16 vCPUs (AMD EPYC, Intel Xeon).", "RPBE single point on a slab, with a search for lower electronic states, 2 runs (64 to 73 atoms): 29 to 55 s each on 16 vCPUs (AMD EPYC).", "rev-vdW-DF2 force constants of an adsorbate by finite differences in the DFT code, 2 runs (73 atoms): 1,443 to 4,198 s each on 16 vCPUs (Intel Xeon)."]}